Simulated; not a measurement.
{"material": "Pd(001) on HfO₂(210) (polar orthorhombic hafnia structure)", "family": "metal films on oxides and halides", "design": {"metal": "Pd(001)", "substrate": "o-HfO2(210)"}, "interface": "Pd(001) on HfO₂(210) (polar orthorhombic hafnia structure)", "metal_structure": "fcc", "model": "A clean film on a clean face, at 0 K. It is strained to a common cell with at least six of its atoms to a layer, and never to a smaller one or a multiple of that, even where the two lattices match, so it usually meets the face at many different sites. The work of adhesion is the work to part them, or twice the metal's surface energy if that is less. The contact angle follows from it by the Young–Dupré equation.", "method": "r²SCAN+rVV10 with PAW at 450 eV, in the DFT code. The learned potential PET-MAD searched for the face's reconstruction and the film's placing, and DFT relaxed the lowest that it found, with the ceramic's lower half held and the film's outer layers rigid. There is no dipole correction. Each material's crystal and surface energy, and an insulator's band edges, were calculated once beforehand, and aren't among this design's timed runs.", "check_against_measurements": {"summary": "The work of adhesion was compared with published wetting, mostly read at second hand (Harding 1970, Ogino 1973, Li 1992, Gladkikh 2015, and others). Nearly all is of liquid drops, whose works were divided by 0.78, the median ratio of the liquids' measured tensions to the calculated surface energies. On 46 pairs, changes were 0.73 J/m² off, against 0.84 for predicting none, but changes of substrate alone were no better than predicting none, and Fe, Co and Ni on silica came out about 1 J/m² too low. So the least change is supported only for a change of metal. A single contact angle, fitted to all pairs, does better, at 0.60. Pairs that reacted in the laboratory were left out, though some are allowed here, such as Ti on MgO. The angle was not scored, and the height and the barrier are unchecked. Three pairs that were found later, on Y₂O₃ and BaTiO₃, were missed by 0.4 to 0.6 J/m², and leave those figures nearly as they are. Only 16 of the listed crystals were compared, so the rest are unchecked, as are films of Sb, Bi and compounds.", "properties": {"work of adhesion": {"bar": "missed, with an error in a change of 0.73 J/m² where at most 0.45 was allowed, and 73% of signs right where 80% were needed", "least_change_taken_as_resolved": "0.8 J/m²"}}, "failed": {"a work of adhesion's change between two substrates": "an error in a change of 0.68 J/m², against a bar of 0.45 and 0.60 for predicting no change"}}, "known_limit": "The work to part is the strained film's, while the metal's surface energy is the unstrained one. The contact angle, the cap on the work of adhesion and any interface energy therefore mix the two, and may be biased where the strain changes the film's area by over 5%, as it does in this cell. The size of that bias wasn't calculated.", "warnings": ["To fit the cell, the film is strained by over 7% in one direction, far more than a thick film would hold. The work to part is that strained film's, while the metal's surface energy, which sets the contact angle and caps the work of adhesion, is the unstrained one."], "caution": "Some of these results are doubtful; see the notes after them.", "work_of_adhesion_J_per_m2": 1.49, "work_to_part_J_per_m2": 1.49, "work_to_part_before_sides_relax_J_per_m2": 1.95, "work_to_part_by_PET_MAD_J_per_m2": 1.12, "contact_angle_degrees": 107, "metal_surface_energy_J_per_m2": 2.1, "ceramic_surface_energy_mean_of_both_faces_J_per_m2": 1.91, "first_layer_above_highest_ceramic_atom_angstrom": 1.83, "first_layer_to_nearest_ceramic_atom": {"Pd–O": {"least_angstrom": 2.02, "mean_angstrom": 2.61}, "Pd–Hf": {"least_angstrom": 2.71, "mean_angstrom": 3.03}}, "in_the_top_angstrom_of_a_cell_of_the_bare_face": "4 O and 2 Hf", "area_angstrom2": 57.1, "film_principal_strains": [0.0281, -0.0834], "angle_as_laid_between_film_shortest_in_plane_bond_and_face_shortest_repeat_degrees": 0.0, "k_mesh": [5, 2, 1], "electron_barrier_with_HSE06_edges_eV": 3.31, "ceramic_HSE06_gap_on_its_mesh_eV": 6.14, "barrier_range_over_the_middle_atoms_eV": 1.01, "barrier_definition": "The bulk's HSE06 conduction edge, lined up on the electrostatic potential at the slab's middle atoms, less the slab's r²SCAN+rVV10 Fermi level. The range is the span of those atoms' line-ups. That span is between single sites of a thin, relaxed slab, and isn't the mean's error. In 173 test designs the innermost atoms alone moved the mean by at most about 0.25 eV.", "bulk_HSE06_and_r2SCAN_edges_seconds_on_16_CPUs": 103, "crystals": ["HfO₂ is indexed in Pca21, with a = 5.230 Å, b = 5.018 Å, c = 5.045 Å, as DFT relaxed it. It started from the Materials Project's entry mp-685097, which PET-MAD relaxed first."], "structure_relaxed_by_PET_MAD": {"cell_angstrom": [[0.0, 5.045, 0.0], [-11.317, 0.0, 0.0], [0.0, 0.0, 27.946]], "elements": ["O", "Hf", "Hf", "O", "O", "O", "O", "O", "O", "Hf", "Hf", "O", "O", "Hf", "Hf", "O", "O", "O", "O", "O", "O", "Hf", "Hf", "O", "O", "Hf", "Hf", "O", "O", "O", "O", "O", "O", "Hf", "Hf", "O", "O", "Hf", "Hf", "O", "O", "O", "O", "O", "O", "Hf", "Hf", "O", "Pd", "Pd", "Pd", "Pd", "Pd", "Pd", "Pd", "Pd", "Pd", "Pd", "Pd", "Pd", "Pd", "Pd", "Pd", "Pd", "Pd", "Pd", "Pd", "Pd", "Pd", "Pd", "Pd", "Pd", "Pd", "Pd", "Pd", "Pd", "Pd", "Pd", "Pd", "Pd"], "positions_angstrom": [[-1.118, 0.884, 5.508], [-11.105, 2.067, 6.302], [-5.376, 0.134, 6.146], [-6.917, 1.157, 5.5], [-3.79, 1.349, 6.277], [-3.675, 3.916, 6.505], [-9.489, 0.938, 6.467], [-9.478, 3.449, 6.583], [-6.132, 3.438, 6.861], [-7.842, 2.287, 6.874], [-2.191, 0.112, 7.008], [-0.951, 3.43, 7.223], [-5.636, 0.897, 7.959], [-4.301, 2.605, 7.928], [-9.731, 4.888, 8.193], [-0.27, 0.979, 8.012], [-8.145, 1.214, 8.583], [-8.065, 3.75, 8.79], [-2.804, 1.268, 8.686], [-2.764, 3.77, 8.994], [-10.512, 3.242, 9.258], [-1.077, 2.526, 9.221], [-6.578, 0.004, 9.523], [-5.469, 3.215, 9.529], [-9.972, 0.701, 10.243], [-8.836, 2.466, 10.294], [-2.968, 0.04, 10.572], [-4.855, 0.756, 10.545], [-1.298, 1.271, 10.834], [-1.227, 3.804, 11.102], [-7.306, 1.223, 11.046], [-7.23, 3.738, 11.244], [-3.744, 3.513, 11.8], [-5.576, 2.447, 11.601], [-11.026, 0.012, 11.884], [-9.8, 3.313, 11.869], [-3.092, 0.902, 12.592], [-1.862, 2.592, 12.702], [-7.457, 4.904, 12.885], [-9.267, 0.817, 12.94], [-5.858, 1.053, 13.206], [-5.832, 3.581, 13.355], [-0.41, 1.324, 13.284], [-0.297, 3.814, 13.593], [-8.364, 3.564, 14.15], [-10.057, 2.521, 13.773], [-4.276, 4.755, 13.691], [-2.95, 3.302, 14.253], [-9.563, 1.245, 16.199], [-6.748, 1.215, 16.096], [-3.94, 1.19, 16.108], [-12.42, 1.23, 16.091], [-8.254, 3.782, 16.154], [-5.471, 3.719, 16.157], [-2.638, 3.732, 16.2], [-11.15, 3.775, 16.088], [-9.884, 2.869, 18.339], [-7.071, 2.79, 18.363], [-4.238, 2.813, 18.383], [-1.361, 2.795, 18.349], [-10.886, 0.325, 18.316], [-7.998, 0.27, 18.314], [-5.198, 0.296, 18.303], [-2.372, 0.275, 18.291], [-8.869, 1.582, 20.5], [-6.04, 1.582, 20.5], [-3.21, 1.582, 20.5], [-11.698, 1.582, 20.5], [-8.869, 4.105, 20.5], [-6.04, 4.105, 20.5], [-3.21, 4.105, 20.5], [-11.698, 4.105, 20.5], [-10.283, 2.844, 22.446], [-7.454, 2.844, 22.446], [-4.625, 2.844, 22.446], [-1.796, 2.844, 22.446], [-10.283, 0.321, 22.446], [-7.454, 0.321, 22.446], [-4.625, 0.321, 22.446], [-1.796, 0.321, 22.446]]}, "structure_relaxed_by_DFT": {"cell_angstrom": [[0.0, 5.045, 0.0], [-11.317, 0.0, 0.0], [0.0, 0.0, 27.946]], "elements": ["O", "Hf", "Hf", "O", "O", "O", "O", "O", "O", "Hf", "Hf", "O", "O", "Hf", "Hf", "O", "O", "O", "O", "O", "O", "Hf", "Hf", "O", "O", "Hf", "Hf", "O", "O", "O", "O", "O", "O", "Hf", "Hf", "O", "O", "Hf", "Hf", "O", "O", "O", "O", "O", "O", "Hf", "Hf", "O", "Pd", "Pd", "Pd", "Pd", "Pd", "Pd", "Pd", "Pd", "Pd", "Pd", "Pd", "Pd", "Pd", "Pd", "Pd", "Pd", "Pd", "Pd", "Pd", "Pd", "Pd", "Pd", "Pd", "Pd", "Pd", "Pd", "Pd", "Pd", "Pd", "Pd", "Pd", "Pd"], "positions_angstrom": [[-1.118, 0.884, 5.508], [-11.105, 2.067, 6.302], [-5.376, 0.134, 6.146], [-6.917, 1.157, 5.5], [-3.79, 1.349, 6.277], [-3.675, 3.916, 6.505], [-9.489, 0.938, 6.467], [-9.478, 3.449, 6.583], [-6.132, 3.438, 6.861], [-7.842, 2.287, 6.874], [-2.191, 0.112, 7.008], [-0.951, 3.43, 7.223], [-5.636, 0.897, 7.959], [-4.301, 2.605, 7.928], [-9.731, 4.888, 8.193], [-0.27, 0.979, 8.012], [-8.145, 1.214, 8.583], [-8.065, 3.75, 8.79], [-2.804, 1.268, 8.686], [-2.764, 3.77, 8.994], [-10.512, 3.242, 9.258], [-1.077, 2.526, 9.221], [-6.578, 0.004, 9.523], [-5.469, 3.215, 9.529], [-9.964, 0.688, 10.236], [-8.835, 2.468, 10.287], [-2.96, 0.038, 10.566], [-4.857, 0.735, 10.558], [-1.286, 1.268, 10.827], [-1.216, 3.802, 11.099], [-7.304, 1.228, 11.044], [-7.247, 3.744, 11.234], [-3.722, 3.476, 11.755], [-5.571, 2.462, 11.583], [-11.008, -0.005, 11.87], [-9.845, 3.27, 11.848], [-3.064, 0.87, 12.573], [-1.856, 2.572, 12.678], [-7.438, 4.919, 12.871], [-9.268, 0.789, 12.909], [-5.834, 1.071, 13.199], [-5.813, 3.6, 13.315], [-0.413, 1.295, 13.271], [-0.286, 3.79, 13.625], [-8.349, 3.534, 14.05], [-10.046, 2.474, 13.777], [-4.261, 4.765, 13.684], [-2.97, 3.259, 14.2], [-9.484, 1.266, 16.131], [-6.713, 1.233, 15.967], [-3.89, 1.277, 15.986], [-12.35, 1.358, 15.98], [-8.301, 3.811, 16.051], [-5.522, 3.766, 16.058], [-2.706, 3.862, 16.118], [-11.229, 3.902, 15.914], [-9.934, 2.858, 18.199], [-7.117, 2.742, 18.239], [-4.28, 2.809, 18.268], [-1.382, 2.804, 18.219], [-10.837, 0.287, 18.183], [-7.886, 0.228, 18.21], [-5.093, 0.292, 18.181], [-2.287, 0.294, 18.177], [-8.872, 1.555, 20.341], [-6.043, 1.555, 20.341], [-3.214, 1.555, 20.341], [-11.702, 1.555, 20.341], [-8.872, 4.077, 20.341], [-6.043, 4.077, 20.341], [-3.214, 4.077, 20.341], [-11.702, 4.077, 20.341], [-10.287, 2.816, 22.287], [-7.458, 2.816, 22.287], [-4.628, 2.816, 22.287], [-1.799, 2.816, 22.287], [-10.287, 0.294, 22.287], [-7.458, 0.294, 22.287], [-4.628, 0.294, 22.287], [-1.799, 0.294, 22.287]]}, "notes_on_the_results": {"warnings": ["The first layer's atoms have moved sideways against one another by 0.6 Å in rms, so that layer has turned or rearranged under the rest of the film, and the results are for that structure. In PET-MAD this placing takes 1.12 J/m² to part, against a median of 1.11 for all 16.", "Relaxed from where they part, the two sides would give 1.58 J/m². The work to part is less, since a side lies lower when it's relaxed as it was first made."]}, "run_times": ["search of a film's placings with PET-MAD (80 atoms): 93 s on 16 vCPUs (AMD EPYC).", "r²SCAN+rVV10 relaxation of a slab, 5 runs (32 to 80 atoms): 44 to 195 s each on 16 vCPUs (AMD EPYC, Intel Xeon).", "r²SCAN+rVV10 levels of a slab (80 atoms): 63 s on 16 vCPUs (AMD EPYC)."]}